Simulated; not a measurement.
{"formula": "Ga2Te3", "space_group": "Cc", "property": "point defect", "of": {"defect": "Te on Ga's site", "site": ["Ga", "4a", 0.0283, 0.2497, 0.5032]}, "method": {"name": "DD-RSH-CAM supercell at one k-point, with the atoms held where r²SCAN+rVV10 left them after a search in PBEsol, and corrected for its size", "program": "VASP 6.6.1, with our DFT code for the band gap and the permittivities, and pydefect 0.10.1 for the correction", "known_error": "This sort of defect wasn't checked systematically, but donors' levels deeper than 0.1 eV were 0.4 eV from measured ones on average, and anion vacancies' 0.2 eV."}, "notes": ["Charges from +3 to −3 were calculated, in a supercell of 50 atoms whose images lie 11.7 Å apart. There, at one mean-value k-point, away from Γ, VASP relaxed 30 defect structures with PBEsol, and then, with r²SCAN+rVV10, the best at each charge that the defect held. A relaxation stops, often at its first step in the second functional, once it is predicted to gain under 4 meV more in the first or 8 meV in the second, and that gain is counted. One that runs out of steps may have up to 50 meV left. The size correction (after Kumagai and Oba) uses a static permittivity of 12.0 to 15.3 by axis. Of two sites it is on the one that is lowest at a charge of +3, by 0.66 eV in PBEsol. Its other charges were started only there, and on another site its levels may differ.", "Only the nearest neighbours are listed, so longer bonds may be left out.", "The remaining notes are on the crystal's structure and ground state.", "Without spin–orbit coupling, a narrow gap in r²SCAN+rVV10 of a compound of Sb, Te, Hg or Tl can be too wide as well as too narrow.", "With spin–orbit coupling a gap in r²SCAN+rVV10 is usually too narrow, so it needn't be nearer the real one than the gap without."], "values": {"host_band_gap_eV": 1.49, "stable_charges": [3, 2, 1, 0, -1, -2, -3], "transition_levels": [{"charges": "+3/+2", "above_valence_band_eV": 0.08, "below_conduction_band_eV": 1.41}, {"charges": "+2/+1", "above_valence_band_eV": 0.2, "below_conduction_band_eV": 1.29}, {"charges": "+1/0", "above_valence_band_eV": 0.36, "below_conduction_band_eV": 1.13}, {"charges": "0/-1", "above_valence_band_eV": 0.48, "below_conduction_band_eV": 1.01}, {"charges": "-1/-2", "above_valence_band_eV": 1.36, "below_conduction_band_eV": 0.13}, {"charges": "-2/-3", "above_valence_band_eV": 1.37, "below_conduction_band_eV": 0.12}]}, "structure": {"cell": {"a": 7.231, "b": 12.634, "c": 7.21, "beta": 108.83}, "sites": [["Ga", "4a", 0, 0.0866, 0], ["Ga", "4a", 0.0283, 0.2497, 0.5032], ["Te", "4a", 0.1275, 0.4176, 0.3581], ["Te", "4a", 0.1384, 0.2637, 0.8915], ["Te", "4a", 0.1697, 0.0772, 0.3873]], "relaxed_in": "r²SCAN+rVV10", "starting_structure": "a calculated one from the Materials Project"}, "ground_state": {"method": "r²SCAN+rVV10", "program": "our DFT code", "energy_above_hull_meV_per_atom": 0, "magnetic_order": "none"}, "notes_on_the_results": {"notes": ["VASP then ran DD-RSH-CAM on eight of the defect's structures and on the perfect cell, with the atoms held. Those are the states that were stable in r²SCAN or might become so, and the hybrid hasn't tested any other charge. The valence-band top is the perfect cell's highest level, moved by r²SCAN's step from its k-point to the true top, and the gap of 1.5 eV is DD-RSH-CAM's by our DFT code. These values leave out spin–orbit coupling, which narrows the ground state's gap by 0.16 eV. DD-RSH-CAM's share of exact exchange falls from 100% at short range to 10% at long range, which is the inverse of the crystal's electronic permittivity, and is half way between at 0.4 Å.", "As the Fermi level rises through the gap, the defect's charge goes from +3 to +2, then +1, then 0, then −1, then −2, then −3. (+3/+2) lies 0.08 eV above the valence-band top and 1.41 eV below the conduction-band bottom. (+2/+1) lies 0.20 eV above the valence-band top and 1.29 eV below the conduction-band bottom. (+1/0) lies 0.36 eV above the valence-band top and 1.13 eV below the conduction-band bottom. (0/−1) lies 0.48 eV above the valence-band top and 1.01 eV below the conduction-band bottom. (−1/−2) lies 1.36 eV above the valence-band top and 0.13 eV below the conduction-band bottom. (−2/−3) lies 1.37 eV above the valence-band top and 0.12 eV below the conduction-band bottom.", "Counting from the valence-band top, the study from r²SCAN+rVV10's energies, in HSE06's gap of 1.3 eV, has (+1/0) at 0.29 eV; (0/−1) at 0.42 eV; (−1/−2) at 1.23 eV; (−2/−3) at 1.24 eV. That puts (+1/0) 1.06 eV, (0/−1) 0.93 eV, (−1/−2) 0.12 eV and (−2/−3) 0.11 eV below HSE06's conduction-band bottom.", "At a charge of +3, it has 4 Te at 2.85 to 3.22 Å, where Ga had 4 Te at 2.57 to 2.68 Å, and 2 Te atoms have moved 0.5 to 0.7 Å off their sites, and two Te have formed a bond of 2.95 Å. At a charge of +2, with one unpaired electron and 48% of the atoms' spin on two Te, it has 4 Te at 2.91 to 3.09 Å, where Ga had 4 Te at 2.57 to 2.68 Å, and two Te have formed a bond of 3.09 Å. At a charge of +1, it has 4 Te at 2.85 to 3.18 Å, where Ga had 4 Te at 2.57 to 2.68 Å, and lies 0.3 Å off the site, and two Te have formed a bond of 3.13 Å. At a charge of 0, with one unpaired electron and 82% of the atoms' spin on two Te, it has 3 Te at 2.80 to 3.05 Å, where Ga had 4 Te at 2.57 to 2.68 Å (of which 1 Te is now 3.45 Å away), and lies 0.7 Å off the site. At a charge of −1, it has 3 Te at 2.79 to 3.07 Å, where Ga had 4 Te at 2.57 to 2.68 Å (of which 1 Te is now 3.73 Å away), and lies 0.9 Å off the site.", "That near the valence-band top, and at so high a charge, (+3/+2) and (+2/+1) may not lie in the gap at all, given the error of the correction for the cell's size. That near the conduction-band bottom, and at so high a charge, (−1/−2) and (−2/−3) may not lie in the gap at all, given the error of the correction for the cell's size.", "The charges +2, +1, 0 and −2 are stable by 0.08 eV at most, which is within this method's error, so they may not all be stable."]}, "run_times": {"this_property": ["Our DFT code, r²SCAN DFPT permittivity and Born charges with their ground state (10 atoms, 80 k-points, 6×6×6 k-mesh for the density and further k-points of its own for the field's response): 3.3 min on 16 vCPUs (AMD EPYC).", "Our DFT code, RPA@r²SCAN dielectric matrix at one q-point with its ground state (10 atoms, 3 k-points, 1,300 empty bands, 150 eV screening cutoff): 48 s on 16 vCPUs (AMD EPYC).", "Our DFT code, DD-RSH-CAM single point (10 atoms, 60 k-points): 4.8 min on 16 vCPUs (AMD EPYC).", "Our DFT code, DD-RSH-CAM's screened stand-in single point with band energies (10 atoms, 60 k-points, bands at 5 k-points): 5.0 min on 16 vCPUs (AMD EPYC).", "Our DFT code, r²SCAN single point, 2 runs (10 atoms): 14 s (36 k-points) and 27 s (5×5×5 k-mesh) on 4 vCPUs (AMD EPYC).", "Our DFT code, r²SCAN single point with band energies (10 atoms, 36 k-points, bands at 79 k-points): 18 s on 16 vCPUs (AMD EPYC).", "Our DFT code, r²SCAN single point with band energies, 3 runs (10 atoms): from 18 s (4×4×4 k-mesh, bands at 4 k-points) to 26 s (36 k-points, bands at 46 k-points) on 4 vCPUs (AMD EPYC), summing to 68 s.", "Our DFT code, HSE06 single point with band energies (10 atoms, 60 k-points, bands at 5 k-points): 5.0 min on 16 vCPUs (AMD EPYC).", "Our DFT code, r²SCAN DFPT Γ-point phonons, permittivity and Born charges with their ground state (10 atoms, 80 k-points, 6×6×6 k-mesh for the density and further k-points of its own for the field's response): 3.9 min on 16 vCPUs (AMD EPYC).", "pydefect, finite-size charge corrections, 43 runs: 2 to 4 s each on 4 vCPUs, summing to 1.8 min.", "Its runs, timed or not, include those on the perfect crystal, and the semilocal search for the defect's structures."]}}